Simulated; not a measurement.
{"formula": "TiOCl", "space_group": "Pmmn", "property": "the elastic constants, and the bulk, shear and Young's moduli", "method": {"name": "small strains, starting from the crystal as relaxed in r²SCAN", "program": "our DFT code", "run_in": "r²SCAN", "as_run": ["Our DFT code strained the relaxed crystal, in r²SCAN."], "by_quantity": ["bulk modulus: r²SCAN, Hill's mean"], "in_general": "The cell is strained slightly along each independent direction, its atoms are relaxed, and the elastic constants are read from the stresses, in the ground state's own method and magnetic order. The moduli are Hill's means for a dense polycrystal at 0 K. They say how a perfect crystal gives at first, and nothing of when it yields or breaks. Our DFT code, VASP or ABINIT gives the forces and stresses, and our own scripts fit the constants to them. Outside our DFT code they also relax the atoms, and they correct VASP's stress for its cutoff."}, "notes": ["Our DFT code strained the relaxed crystal, in r²SCAN."], "caution": "Some of these results are doubtful; see the notes after them.", "values": {"bulk_modulus_in_GPa": 28, "shear_modulus_in_GPa": 20, "Young's_modulus_in_GPa": 49}, "structure": {"origin_choice": 2, "cell": {"a": 3.377, "b": 3.769, "c": 8.314}, "sites": [["Ti", "2a", 0.25, 0.25, 0.1162], ["O", "2b", 0.25, 0.75, 0.0548], ["Cl", "2b", 0.25, 0.75, 0.678]], "relaxed_in": "r²SCAN", "starting_structure": "a measured one from the Crystallography Open Database"}, "notes_on_the_results": {"notes": ["Elastic constants in GPa (atoms relaxed under strains of about 1%, x along a and y in the plane of a and b, averaged over magnetic domains): C₁₁ = 79.4, C₁₂ = 23.7, C₁₃ = 8.5, C₂₂ = 207, C₂₃ = 6.9, C₃₃ = 15.6, C₄₄ = 6.0, C₅₅ = 7.4, C₆₆ = 48.3.", "A polycrystal, by Hill's mean: bulk modulus 28.5 GPa, shear modulus 20.4 GPa, Young's modulus 49.5 GPa, Poisson's ratio 0.21. The crystal is so anisotropic that the mean is only a rough guide, since Reuss's and Voigt's bounds put the bulk modulus between 14.7 and 42.2 GPa and the shear modulus between 11.0 and 29.8 GPa."]}, "run_times": {"this_calculation": ["Our DFT code, r²SCAN relaxation in a fixed cell for the elastic constants, 9 runs (12 atoms, 1,152 k-points, spin-polarised): from 41 s (1 step) to 7.0 min (5 steps) on 16 vCPUs, summing to 34 min.", "Our DFT code, r²SCAN single point for the elastic constants (12 atoms, 1,152 k-points, spin-polarised): 23 s on 16 vCPUs (AMD EPYC).", "Together these used 9.2 vCPU-hours."]}}